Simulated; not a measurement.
{"formula": "Cs3Na2InI6", "space_group": "C2/m", "property": "orbital make-up of the electronic states", "method": {"name": "r²SCAN+rVV10, with Löwdin's projections of the states", "program": "our DFT code", "known_error": "In our tests on 61 crystals, our DFT code and VASP agreed within 0.05 eV on a centre and 1 point on a share nine times in ten, but another choice of orbitals often changes a share by 10 to 60% of itself, and typically moves a centre by 0.1 eV, or by 0.3 for an early metal's d and 0.7 for a metal's p."}, "notes": ["Our DFT code projects the states on free atoms' orbitals, made orthogonal by Löwdin's method, and our own script averages over energy, so counts and shares are approximate.", "A shell's centre is the mean energy of the middle 80% of its filled states, over all its element's atoms, and its marks are the means around their 10% and 90% points. Its count includes its share of the bonds, so a formally empty shell has one too.", "Energies are from the valence-band top, and states are counted down to −17 eV. A shell may have gaps between its marks, so its centre is a mean and needn't be a level. Weight in a distant band can pull a mark far out, and the centre too.", "The shares of the highest filled and the lowest empty state are means over any states that are degenerate with them. Those within 0.3 eV can differ, since a flatter band nearby can outweigh that state.", "The rest of the states lies in shells that aren't named, such as most elements' outer s, or in no orbital, as between the atoms. Most metals' empty p shells aren't projected on, so their neighbours' counts and shares take in part of that weight.", "The empty d shell of Cs isn't projected on, so the other atoms' shares take in part of that weight.", "These states are calculated without spin–orbit coupling, which would split Cs 5p, I 5p and In 5p.", "The remaining notes are on the crystal's structure and ground state.", "The gap of a halide in r²SCAN+rVV10 is typically 25 to 35% too narrow, by our tests."], "structure": {"cell": {"a": 22.005, "b": 4.954, "c": 10.232, "beta": 104.69}, "sites": [["Cs", "2a", 0, 0, 0], ["Cs", "4i", 0.3389, 0, 0.6639], ["Na", "4i", 0.3283, 0, 0.1583], ["In", "2c", 0, 0, 0.5], ["I", "4i", 0.1642, 0, 0.6201], ["I", "4i", 0.1766, 0, 0.0615], ["I", "4i", 0.4823, 0, 0.2589]], "relaxed_in": "r²SCAN+rVV10", "starting_structure": "a calculated one from the Alexandria database"}, "values": {"filled_shells": {"Cs 5p": {"electrons_per_atom": 6.0, "centre_eV": -8.13, "lower_mark_eV": -8.2, "upper_mark_eV": -8.0}, "In 5s": {"electrons_per_atom": 2.0, "centre_eV": -2.52, "lower_mark_eV": -4.0, "upper_mark_eV": -0.1}, "In 5p": {"electrons_per_atom": 1.0, "centre_eV": null, "lower_mark_eV": null, "upper_mark_eV": -1.6}, "I 5p": {"electrons_per_atom": 5.6, "centre_eV": -1.65, "lower_mark_eV": -2.4, "upper_mark_eV": -1.1}}, "shares_within_0.3_eV_of_the_valence_band_top_percent": {"I 5p": 58, "In 5s": 38, "the rest": 4}, "shares_within_0.3_eV_of_the_conduction_band_bottom_percent": {"In 5p": 66, "I 5p": 9, "the rest": 25}, "shares_of_the_highest_filled_state_percent": {"I 5p": 60, "In 5s": 37, "the rest": 4}, "shares_of_the_lowest_empty_state_percent": {"In 5p": 65, "I 5p": 7, "the rest": 28}}, "ground_state": {"method": "r²SCAN+rVV10", "program": "our DFT code", "energy_above_hull_meV_per_atom": 62, "magnetic_order": "none"}, "notes_on_the_results": {"notes": ["Part of In 5p lies far down, among the s bands, which pull its lower mark down to −11.9 eV, and can pull its centre too, which comes out at −3.37 eV, so neither is given as a value.", "The highest energy at which Cs 5p holds most of the states is −7.95 eV, and the next band begins 3.90 eV above that."]}, "run_times": {"this_property": ["Our DFT code, r²SCAN+rVV10 single point with density of states (12 atoms, 75 k-points, 864-point k-mesh for the density of states): 2.0 min on 16 vCPUs (Intel Xeon)."]}}